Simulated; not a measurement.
{"formula": "CsTbSiS4", "space_group": "P2_12_12_1", "property": "Raman spectrum", "method": {"name": "harmonic modes at Γ, from force constants by displacements in r²SCAN+rVV10, and Born charges and Raman tensors by perturbation theory in r²SCAN, with Placzek's formula for a powder's areas at 532 nm and 300 K, off resonance", "program": "Our DFT code, with our own scripts for the modes, their symmetries and their areas", "known_error": "In our tests on 40 insulators, half of 110 measured Raman lines were met within 1.4%, and nine in ten within 7%; the line of largest area was the one that is measured strongest in 8 of 10 crystals (whose spectra we took from memory), and no efficiency was set against a measured one."}, "notes": ["Strongest means of largest area. Widths aren't calculated, and a narrow line may stand taller.", "Only a few kinds of bond are examined in naming a mode's motion, so it may also stretch others.", "Our tests of these vibrations against measurement had no crystal with a partly filled 4f shell in the core.", "The remaining notes are on the crystal's structure and ground state.", "Tb is calculated as trivalent, with its 4f electrons held in the core, so their moment and levels are left out. Its PAW file is pslibrary's, regenerated with an added f projector that was set by agreement with VASP.", "The gap in r²SCAN+rVV10 is usually too narrow, but the 4f levels that are left out, above all Pr's and Tb's, can really lie inside a wide gap, and make the real one narrower still."], "values": {"lines_allowed_by_symmetry": 81, "strongest_line_cm-1": 407, "strongest_line_percent_of_area": 37, "strongest_line_efficiency_1e-9_per_cm_per_sr": 320, "total_efficiency_1e-9_per_cm_per_sr": 880, "lines": [{"frequency_cm-1": 20, "symmetry": "B1", "area_percent_of_strongest": null, "kinetic_energy_and_motion": "Tb 52%, S 39%"}, {"frequency_cm-1": 25, "symmetry": "A", "area_percent_of_strongest": null, "kinetic_energy_and_motion": "Tb 47%, S 33%"}, {"frequency_cm-1": 31, "symmetry": "A", "area_percent_of_strongest": null, "kinetic_energy_and_motion": "Cs 99%"}, {"frequency_cm-1": 38, "symmetry": "B3", "area_percent_of_strongest": null, "kinetic_energy_and_motion": "Cs 69%, Tb 18%"}, {"frequency_cm-1": 40, "symmetry": "B2", "area_percent_of_strongest": null, "kinetic_energy_and_motion": "Cs 99%"}, {"frequency_cm-1": 41, "symmetry": "B1", "area_percent_of_strongest": null, "kinetic_energy_and_motion": "Cs 98%"}, {"frequency_cm-1": 43, "symmetry": "B1", "area_percent_of_strongest": null, "kinetic_energy_and_motion": "Cs 91%"}, {"frequency_cm-1": 50, "symmetry": "B3", "area_percent_of_strongest": "<1", "kinetic_energy_and_motion": "Tb 50%, S 30%"}, {"frequency_cm-1": 55, "symmetry": "B2", "area_percent_of_strongest": "<1", "kinetic_energy_and_motion": "Cs 63%, Tb 25%"}, {"frequency_cm-1": 55, "symmetry": "B3", "area_percent_of_strongest": 1, "kinetic_energy_and_motion": "Cs 81%"}, {"frequency_cm-1": 58, "symmetry": "A", "area_percent_of_strongest": "<1", "kinetic_energy_and_motion": "Cs 80%"}, {"frequency_cm-1": 66, "symmetry": "A", "area_percent_of_strongest": 5, "kinetic_energy_and_motion": "Cs 93%"}, {"frequency_cm-1": 70, "symmetry": "B3", "area_percent_of_strongest": "<1", "kinetic_energy_and_motion": "Cs 94%"}, {"frequency_cm-1": 81, "symmetry": "B2", "area_percent_of_strongest": 1, "kinetic_energy_and_motion": "Cs 51%, Tb 36%"}, {"frequency_cm-1": 83, "symmetry": "A", "area_percent_of_strongest": 1, "kinetic_energy_and_motion": "Tb 82%, S 15%"}, {"frequency_cm-1": 85, "symmetry": "B2", "area_percent_of_strongest": "<1", "kinetic_energy_and_motion": "Tb 49%, Cs 43%"}, {"frequency_cm-1": 86, "symmetry": "B1", "area_percent_of_strongest": "<1", "kinetic_energy_and_motion": "Cs 62%, Tb 26%"}, {"frequency_cm-1": 88, "symmetry": "B1", "area_percent_of_strongest": 2, "kinetic_energy_and_motion": "Tb 83%"}, {"frequency_cm-1": 88, "symmetry": "B3", "area_percent_of_strongest": 2, "kinetic_energy_and_motion": "Tb 86%"}, {"frequency_cm-1": 89, "symmetry": "A", "area_percent_of_strongest": 2, "kinetic_energy_and_motion": "Tb 74%, S 20%"}, {"frequency_cm-1": 89, "symmetry": "B2", "area_percent_of_strongest": 2, "kinetic_energy_and_motion": "Tb 72%, S 19%"}, {"frequency_cm-1": 103, "symmetry": "B2", "area_percent_of_strongest": 1, "kinetic_energy_and_motion": "S 68%, Tb 24%; stretches Tb–S"}, {"frequency_cm-1": 104, "symmetry": "A", "area_percent_of_strongest": 5, "kinetic_energy_and_motion": "S 67%, Tb 23%; stretches Tb–S"}, {"frequency_cm-1": 128, "symmetry": "B3", "area_percent_of_strongest": "<1", "kinetic_energy_and_motion": "S 67%, Si 21%; shifts SiS₄ groups"}, {"frequency_cm-1": 128, "symmetry": "B1", "area_percent_of_strongest": "<1", "kinetic_energy_and_motion": "S 67%, Si 22%; shifts SiS₄ groups"}, {"frequency_cm-1": 136, "symmetry": "B2", "area_percent_of_strongest": 2, "kinetic_energy_and_motion": "S 81%"}, {"frequency_cm-1": 137, "symmetry": "A", "area_percent_of_strongest": 5, "kinetic_energy_and_motion": "S 81%"}, {"frequency_cm-1": 147, "symmetry": "A", "area_percent_of_strongest": 11, "kinetic_energy_and_motion": "S 75%, Tb 17%; stretches Tb–S"}, {"frequency_cm-1": 147, "symmetry": "B2", "area_percent_of_strongest": 1, "kinetic_energy_and_motion": "S 75%, Tb 16%; stretches Tb–S"}, {"frequency_cm-1": 149, "symmetry": "B1", "area_percent_of_strongest": "<1", "kinetic_energy_and_motion": "S 51%, Tb 35%"}, {"frequency_cm-1": 150, "symmetry": "B3", "area_percent_of_strongest": 3, "kinetic_energy_and_motion": "S 75%, Tb 19%"}, {"frequency_cm-1": 152, "symmetry": "B1", "area_percent_of_strongest": 1, "kinetic_energy_and_motion": "S 84%; turns SiS₄ groups"}, {"frequency_cm-1": 153, "symmetry": "B3", "area_percent_of_strongest": 2, "kinetic_energy_and_motion": "S 77%, Tb 17%; stretches Tb–S"}, {"frequency_cm-1": 155, "symmetry": "B1", "area_percent_of_strongest": "<1", "kinetic_energy_and_motion": "S 81%; turns SiS₄ groups"}, {"frequency_cm-1": 158, "symmetry": "B2", "area_percent_of_strongest": "<1", "kinetic_energy_and_motion": "S 73%, Si 20%"}, {"frequency_cm-1": 158, "symmetry": "A", "area_percent_of_strongest": 17, "kinetic_energy_and_motion": "S 72%, Si 21%"}, {"frequency_cm-1": 159, "symmetry": "B3", "area_percent_of_strongest": 1, "kinetic_energy_and_motion": "S 77%; turns SiS₄ groups"}, {"frequency_cm-1": 168, "symmetry": "B1", "area_percent_of_strongest": "<1", "kinetic_energy_and_motion": "S 60%, Tb 26%; stretches Tb–S"}, {"frequency_cm-1": 173, "symmetry": "B3", "area_percent_of_strongest": "<1", "kinetic_energy_and_motion": "S 47%, Tb 29%, Si 23%"}, {"frequency_cm-1": 177, "symmetry": "A", "area_percent_of_strongest": 2, "kinetic_energy_and_motion": "S 72%, Tb 16%; stretches Tb–S"}, {"frequency_cm-1": 177, "symmetry": "B2", "area_percent_of_strongest": "<1", "kinetic_energy_and_motion": "S 72%, Tb 16%; stretches Tb–S"}, {"frequency_cm-1": 188, "symmetry": "A", "area_percent_of_strongest": 5, "kinetic_energy_and_motion": "S 89%; turns SiS₄ groups"}, {"frequency_cm-1": 189, "symmetry": "B2", "area_percent_of_strongest": 1, "kinetic_energy_and_motion": "S 89%; turns SiS₄ groups"}, {"frequency_cm-1": 193, "symmetry": "B3", "area_percent_of_strongest": "<1", "kinetic_energy_and_motion": "S 99%; turns SiS₄ groups"}, {"frequency_cm-1": 194, "symmetry": "B1", "area_percent_of_strongest": "<1", "kinetic_energy_and_motion": "S 99%; turns SiS₄ groups"}, {"frequency_cm-1": 207, "symmetry": "A", "area_percent_of_strongest": 1, "kinetic_energy_and_motion": "S 93%; bends SiS₄ groups"}, {"frequency_cm-1": 208, "symmetry": "B2", "area_percent_of_strongest": 3, "kinetic_energy_and_motion": "S 93%; bends SiS₄ groups"}, {"frequency_cm-1": 225, "symmetry": "B1", "area_percent_of_strongest": 2, "kinetic_energy_and_motion": "S 96%; bends SiS₄ groups"}, {"frequency_cm-1": 225, "symmetry": "B3", "area_percent_of_strongest": 11, "kinetic_energy_and_motion": "S 96%; bends SiS₄ groups"}, {"frequency_cm-1": 228, "symmetry": "A", "area_percent_of_strongest": "<1", "kinetic_energy_and_motion": "S 90%; bends SiS₄ groups"}, {"frequency_cm-1": 228, "symmetry": "B2", "area_percent_of_strongest": 1, "kinetic_energy_and_motion": "S 90%; bends SiS₄ groups"}, {"frequency_cm-1": 240, "symmetry": "B3", "area_percent_of_strongest": "<1", "kinetic_energy_and_motion": "S 89%; bends SiS₄ groups"}, {"frequency_cm-1": 241, "symmetry": "B1", "area_percent_of_strongest": 1, "kinetic_energy_and_motion": "S 89%; bends SiS₄ groups"}, {"frequency_cm-1": 252, "symmetry": "A", "area_percent_of_strongest": 36, "kinetic_energy_and_motion": "S 94%; bends SiS₄ groups"}, {"frequency_cm-1": 253, "symmetry": "B2", "area_percent_of_strongest": "<1", "kinetic_energy_and_motion": "S 94%; bends SiS₄ groups"}, {"frequency_cm-1": 264, "symmetry": "B1", "area_percent_of_strongest": "<1", "kinetic_energy_and_motion": "S 90%; bends SiS₄ groups"}, {"frequency_cm-1": 268, "symmetry": "B3", "area_percent_of_strongest": "<1", "kinetic_energy_and_motion": "S 92%; bends SiS₄ groups"}, {"frequency_cm-1": 276, "symmetry": "A", "area_percent_of_strongest": 4, "kinetic_energy_and_motion": "S 90%; bends SiS₄ groups"}, {"frequency_cm-1": 276, "symmetry": "B2", "area_percent_of_strongest": 4, "kinetic_energy_and_motion": "S 90%; bends SiS₄ groups"}, {"frequency_cm-1": 279, "symmetry": "B1", "area_percent_of_strongest": "<1", "kinetic_energy_and_motion": "S 91%; bends SiS₄ groups"}, {"frequency_cm-1": 279, "symmetry": "B3", "area_percent_of_strongest": 1, "kinetic_energy_and_motion": "S 90%; bends SiS₄ groups"}, {"frequency_cm-1": 293, "symmetry": "A", "area_percent_of_strongest": 13, "kinetic_energy_and_motion": "S 90%; bends SiS₄ groups"}, {"frequency_cm-1": 294, "symmetry": "B2", "area_percent_of_strongest": "<1", "kinetic_energy_and_motion": "S 90%; bends SiS₄ groups"}, {"frequency_cm-1": 298, "symmetry": "B1", "area_percent_of_strongest": "<1", "kinetic_energy_and_motion": "S 89%; bends SiS₄ groups"}, {"frequency_cm-1": 301, "symmetry": "B3", "area_percent_of_strongest": "<1", "kinetic_energy_and_motion": "S 89%; bends SiS₄ groups"}, {"frequency_cm-1": 407, "symmetry": "A", "area_percent_of_strongest": 100, "kinetic_energy_and_motion": "S 100%; stretches Si–S symmetrically"}, {"frequency_cm-1": 407, "symmetry": "B2", "area_percent_of_strongest": "<1", "kinetic_energy_and_motion": "S 100%; stretches Si–S symmetrically"}, {"frequency_cm-1": 409, "symmetry": "B1", "area_percent_of_strongest": "<1", "kinetic_energy_and_motion": "S 100%; stretches Si–S symmetrically"}, {"frequency_cm-1": 409, "symmetry": "B3", "area_percent_of_strongest": "<1", "kinetic_energy_and_motion": "S 100%; stretches Si–S symmetrically"}, {"frequency_cm-1": 501, "symmetry": "A", "area_percent_of_strongest": "<1", "kinetic_energy_and_motion": "Si 61%, S 39%; stretches Si–S antisymmetrically"}, {"frequency_cm-1": 501, "symmetry": "B2", "area_percent_of_strongest": "<1", "kinetic_energy_and_motion": "Si 61%, S 39%; stretches Si–S antisymmetrically"}, {"frequency_cm-1": 504, "symmetry": "B1", "area_percent_of_strongest": "<1", "kinetic_energy_and_motion": "Si 61%, S 39%; stretches Si–S antisymmetrically"}, {"frequency_cm-1": 504, "symmetry": "B3", "area_percent_of_strongest": "<1", "kinetic_energy_and_motion": "Si 61%, S 39%; stretches Si–S antisymmetrically"}, {"frequency_cm-1": 536, "symmetry": "A", "area_percent_of_strongest": 1, "kinetic_energy_and_motion": "Si 63%, S 37%; stretches Si–S antisymmetrically"}, {"frequency_cm-1": 537, "symmetry": "B2", "area_percent_of_strongest": "<1", "kinetic_energy_and_motion": "Si 63%, S 37%; stretches Si–S antisymmetrically"}, {"frequency_cm-1": 544, "symmetry": "B1", "area_percent_of_strongest": "<1", "kinetic_energy_and_motion": "Si 62%, S 37%; stretches Si–S antisymmetrically"}, {"frequency_cm-1": 547, "symmetry": "B3", "area_percent_of_strongest": "<1", "kinetic_energy_and_motion": "Si 63%, S 36%; stretches Si–S antisymmetrically"}, {"frequency_cm-1": 563, "symmetry": "A", "area_percent_of_strongest": 6, "kinetic_energy_and_motion": "Si 66%, S 34%; stretches Si–S antisymmetrically"}, {"frequency_cm-1": 565, "symmetry": "B1", "area_percent_of_strongest": "<1", "kinetic_energy_and_motion": "Si 66%, S 34%; stretches Si–S antisymmetrically"}, {"frequency_cm-1": 568, "symmetry": "B2", "area_percent_of_strongest": "<1", "kinetic_energy_and_motion": "Si 66%, S 34%; stretches Si–S antisymmetrically"}, {"frequency_cm-1": 571, "symmetry": "B3", "area_percent_of_strongest": "<1", "kinetic_energy_and_motion": "Si 63%, S 36%; stretches Si–S antisymmetrically"}], "optical_modes_by_where_symmetry_allows_them": {"Raman": "21A", "Raman and infrared": "20B1 + 20B2 + 20B3"}, "mean_electronic_permittivity": 4.33}, "structure": {"cell": {"a": 6.318, "b": 6.667, "c": 17.575}, "sites": [["Cs", "4a", -0.0016, 0.01, 0.0315], ["Tb", "4a", 0.2072, 0.5177, 0.7281], ["Si", "4a", 0.2102, 0.0196, 0.3337], ["S", "4a", 0.0547, 0.5153, 0.0945], ["S", "4a", 0.0666, 0.7477, 0.8544], ["S", "4a", 0.1043, 0.246, 0.8456], ["S", "4a", 0.111, 0.0722, 0.2202]], "relaxed_in": "r²SCAN+rVV10", "starting_structure": "a measured one from the Crystallography Open Database"}, "ground_state": {"method": "r²SCAN+rVV10", "program": "our DFT code", "energy_above_hull_meV_per_atom": 0, "magnetic_order_without_4f_moments": "none"}, "notes_on_the_results": {"notes": ["Its lines under 50 cm⁻¹ aren't counted among the strongest, in the shares or in the efficiencies. They lie close to the laser's own line, and their areas go nearly as the inverse square of an unsure frequency. As calculated, and in percent of the strongest line above 50 cm⁻¹, those areas are under 1 at 20, under 1 at 25, 2 at 31, under 1 at 38, 2 at 40, under 1 at 41 and under 1 at 43 cm⁻¹.", "In the vibration at 407 cm⁻¹, with the largest move of an atom taken as 0.1 Å, the first-order changes of length include +0.09 to +0.11 Å for Si–S (2.10 to 2.13 Å long, and changing most at 2.13), −0.05 to +0.02 Å for Tb–S (2.77 to 2.97 Å long, and changing most at 2.82) and −0.10 to +0.03 Å for Cs–S (3.42 to 3.80 Å long, and changing most at 3.42).", "For the three strongest lines above 50 cm⁻¹, the sites with at least 15% of the kinetic energy are: S3 (27%), S4 (26%), S1 (24%) and S2 (23%) in the A line at 407 cm⁻¹; S4 (31%), S1 (26%), S2 (21%) and S3 (15%) in the A line at 252 cm⁻¹; S4 (23%), Si (21%) and S2 (21%) in the A line at 158 cm⁻¹. An element's sites are numbered in the structure's order.", "Polar modes are given at their transverse frequencies, with only the Raman area that is scattered within about 15 cm⁻¹ of those. Their longitudinal and oblique waves scatter at other frequencies, up to 588 cm⁻¹, and are left out of the lines, the total and the shares.", "A separate calculation of its harmonic spectrum, by frozen waves, found no imaginary mode at its own wavevectors."]}, "run_times": {"this_property": ["Our DFT code, r²SCAN+rVV10 finite-difference Γ-point phonons with their ground state (28 atoms, 12 k-points): 45 min on 16 vCPUs (AMD EPYC).", "Our DFT code, r²SCAN DFPT permittivity and Born charges with their ground state (28 atoms, 12 k-points, 72-point k-mesh for the field's response in a reduced basis): 6.3 min on 16 vCPUs (AMD EPYC).", "Our DFT code, r²SCAN DFPT Raman tensors and χ⁽²⁾ with their ground state (28 atoms, 9 k-points, 72-point k-mesh for the field's response in a reduced basis): 38 min on 16 vCPUs (AMD EPYC).", "Together these used 24 vCPU-hours."]}}